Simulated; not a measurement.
{"formula": "RaCoO2Cl", "space_group": "Cmcm", "property": "band gap", "method": {"name": "HSE06, without phonons or spin–orbit coupling, but for the values that name the coupling", "program": "dft", "known_error": "In our tests on 44 magnetic insulators of 3d metals, HSE06 missed the measured gap, mostly an edge of absorption, by 0.7 eV on average, and was usually too wide."}, "notes": ["Excitations within a partly filled d shell can absorb light far below this gap.", "That is with the moments along c, and is only an estimate, since a magnet's band edges may be other states in the two methods.", "Coordinates of k are in the reciprocal axes of the conventional cell.", "The remaining notes are on the crystal's structure and ground state.", "Nearly all the compounds of Ra from which the hull is built are copies of like elements' compounds, so a missing competing phase is likelier than usual.", "r²SCAN+U can choose the wrong magnetic order, or give one to a crystal that really has none."], "values": {"band_gap_eV": 3.71, "gap_type": "direct", "valence_top_at": "zone-boundary point k = (0.5, 0.5, 0.5)", "conduction_bottom_at": "zone-boundary point k = (0.5, 0.5, 0.5)", "least_direct_gap_eV": 3.71, "band_gap_with_spin_orbit_eV": 3.71, "sizes_of_the_largest_moments_within_atomic_spheres_μB": {"Co": 1.72}}, "structure": {"cell": {"a": 5.878, "b": 13.921, "c": 5.408}, "sites": [["Ra", "4c", 0, 0.1283, 0.25], ["Co", "4c", 0, 0.4927, 0.25], ["O", "8e", 0.2906, 0, 0], ["Cl", "4c", 0, 0.7417, 0.25]], "relaxed_in": "r²SCAN+U (U = 2.3 eV on Co)", "starting_structure": "a guess, made by putting other elements into another crystal's structure, with its cell estimated from like compounds, by learned potentials and a fit to DFT's volumes"}, "ground_state": {"method": "r²SCAN+U", "program": "dft", "energy_above_hull_meV_per_atom": 12, "band_gap_eV": 2.19, "band_gap_with_spin_orbit_eV": 2.19, "magnetic_order": "antiferromagnetic"}, "notes_on_the_results": {"notes": ["Spin–orbit coupling doesn't change the gap in r²SCAN+U on this structure, and so is taken not to change HSE06's.", "The remaining notes are on the crystal's structure and ground state.", "Two compounds that might be among its lowest competing phases, Ra₅Co₅O₁₃Cl (structure by analogy, space group P6_3/mmc, with 48 atoms in its primitive cell) and Ra₂Co₄O₇Cl (structure by analogy, space group R-3m, with 28 atoms in its primitive cell), went uncalculated, so the energy above the hull may be too low."]}, "run_times": {"this_property": ["HSE06 single point with band energies (10 atoms, 36 k-points, bands at 3 k-points, spin-polarised): 48 s on 16 vCPUs (Intel Xeon)."]}}